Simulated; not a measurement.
{"property": "capture of carriers at a defect's level", "host": "β-Si₃N₄", "formula": "Si3N4", "space_group": "P6_3/m", "defect": "a vacancy of Si", "symbol": "v_Si", "level": "(-1/-2)", "series": ["Capture at the levels of v_Si in β-Si₃N₄", "Capture at the (-1/-2) level of v_Si in β-Si₃N₄, alone and with a neighbouring defect", "Capture at the (-1/-2) level of defects on a site of Si in β-Si₃N₄", "Capture at the (-1/-2) level of a vacancy on a cation's site, in several hosts"], "method": "Every value is calculated by DFT, and not measured, in our plane-wave PAW DFT code. Each is under its method's name: the screened hybrid HSE06; DD-r²SCAN, which is r²SCAN with a share of 1/ε∞ = 0.248 of unscreened exact exchange; the middle-range hybrid HISS; or plain r²SCAN, whose gap is too narrow. The cell has 168 sites, on r²SCAN's lattice, with one mean-value k-point and smooth cutoffs centred on 480 eV (HSE06 and HISS) and 510 eV (DD-r²SCAN and r²SCAN). Each charge's start came from a search of many sites, shapes and spins in r²SCAN and HSE06, on an earlier build. HSE06 relaxed those starts. To find two states that a downhill path joins, one charge's structure is then given the other charge and relaxed. Each method relaxed both states at those spins, and followed each along the line through the minima, with closed shells kept unpolarised. Lower electronic states were searched for at both minima's structures, and not at the other points. The points take a looser SCF tolerance than the default, which moved a test's energy by under 0.2 meV. Where the carrier leaves its orbital on the defect, the difference of the two curves is extended as a straight line. Levels have Kumagai and Oba's correction (Phys. Rev. B 89, 195205), and count from that method's own band edges. The ions beyond the cell are added, as a second vibration that a point charge displaces, to the relaxation energies, Huang–Rhys factors, light, barriers and cross-sections. Cross-sections follow Alkauskas, Yan and Van de Walle (Phys. Rev. B 90, 075202), on each method's anharmonic curves. All take HSE06's electron–phonon coupling with the bands within 26 meV of the edge, uncorrected for the cell's charge, and a point charge's Sommerfeld factor at HSE06's harmonic mean mass. That analysis is by our own code. There is no spin–orbit coupling, dispersion term, vibrational entropy or narrowing of the gap by vibrations.", "lab_check": {"result": "This kind missed most of the marks that were set before it was compared with measurements. Only its levels passed. The figures are HSE06's, mostly for Si, Ge and GaN, and no gate oxide or silicon nitride was checked.", "levels": "Passed in HSE06 and DD-r²SCAN, and missed in the other two. 55 of 57 were found, and missed by 0.13 eV on average (10% of the gap), and by up to 0.67. DD-r²SCAN's missed by 0.13, HISS's by 0.18 and r²SCAN's by 0.28. Differences within a host missed by 0.14 eV, which is 90% of their mean size, though those over 0.2 eV had the right sign in 93% of pairs. The only three in oxides (Ga₂O₃ and ZnO) were all about 0.4 eV too shallow (34 to 71% of their depth). HSE06's gaps of GaN and AlN are 8% too narrow, and the other hybrids' 5 to 16% too wide. Oxides' gaps may be further off.", "relaxation_energies": "Missed. 20 were too large by 0.17 eV on average (53% of the measured mean), as an offset and not a factor, and the other hybrids' were larger still. In GaN about 0.07 eV of that comes from how the measured ones are defined. Changes within a host were good to 28%, and those over 0.1 eV had the right sign in 96% of pairs. Ten phonon energies were 37% too low, largely as they leave out the ions beyond the cell.", "light": "Missed. All 16 energies were too low, by 0.45 eV on average (17%; DD-r²SCAN's missed by 12% and HISS's by 11%) and by up to 1.3 in ZnO, though changes over 0.2 eV within a host all had the right sign. Ten widths in GaN were within 11% on average, but their order was unreliable.", "cross_sections": "Missed badly. 30 of 44 got a value. The 16 that release under three times their relaxation energy were off by a median factor of 10, and by up to 10⁵. The other 14 were off by a median factor of about 6,000, and by up to 10¹⁰ or more, nearly all too low, as were all 7 at attractive centres.", "barriers": "Missed. The cross-sections' own had a value for only 11, which missed by 0.02 eV on average, or as much as their size. Of the 16 classical barriers on the curves, 8 were under 0.1 eV, and the rest were 0.12 to 2.3 eV. So a high barrier or a small cross-section here doesn't show that the real capture is slow."}, "known_error": "A random sample, of 69 levels of 25 defects, was repeated in HSE06 in a cell about twice as large, at one k-point. In gaps over 2 eV the levels moved by 0.3% of the gap on average, the relaxation energies by 1.5% of their mean and the barriers by 5% of theirs. In narrower gaps those were 1.3%, 7% and 27%, the last mostly in a few cases. Cross-sections typically moved under twofold, but at worst by over 10⁵ (in Ge). By the later, fuller set of those repeats, about one in nine distances between the minima, and one in seven Huang–Rhys factors, moved by 10% or more. Searching 26 crossings in all coordinates changed their barriers by about 20% of their mean, and lowered 5 by over 0.1 eV. In a small cell, VASP's HSE06 repeated 172 sums of the two relaxation energies to 0.3% of their mean in the wider gaps, and to 0.5% in the narrower. In one more it ended in another electronic state, and was 55% higher. A barrier that rests on an extended curve is rough. Searching 61 defects again, with three times the random moves, found a lower state at 7 of their 183 stable charges (4%).", "definitions": "Q is the mass-weighted distance along the straight line from the higher charge's minimum (x = 0) to the lower's (x = 1). A charge's relaxation energy is its energy at the other's structure above its own minimum. Its phonon energy is from the cell's curvature along Q about that minimum, and its Huang–Rhys factor counts the phonons in its relaxation. A barrier on the curves is the least classical energy at which the two states meet, with the carrier at its band's edge. Tunnelling or a crossing off the line can make a real activation energy far lower, and a repulsive centre's field adds to it. Marcus's is (released − λ)²/4λ, for the mean relaxation energy λ, where the two are within twofold. A capture is inverted if it releases more than the final charge's relaxation energy. Light's energies are vertical ones, between the level and that band's edge. They're given where they lie in the gap and both charges keep the carrier on the defect, and don't show that it glows. A width is at half height, for a Gaussian. It takes one vibration along the line for all those in the cell, and so is narrower than they would give wherever soft and stiff ones both take part. A cross-section is for direct capture by many phonons alone, into one final structure, and is the coefficient over √(3kT/m), with the density-of-states mass. It leaves out capture through excited or hydrogen-like states, other vibrations, Auger capture and light, so a real one can be far larger. The carrier is taken to be in its band, though many oxides trap holes by themselves. A host's atom between the sites, with an empty site beside it, has sometimes just swung aside by about 1 Å, with its bonds whole. A small v is a vacancy.", "notes_with_values_in_HSE06_unless_they_name_another_method": ["Some of these results are doubtful; see the notes after them."], "band_gap_eV": {"HSE06": 5.77, "DD-r²SCAN": 6.95, "HISS": 6.62, "r²SCAN": 4.99}, "level_above_valence_band_eV": {"HSE06": 1.68, "DD-r²SCAN": 2.31, "HISS": 2.23, "r²SCAN": 1.13}, "distance_between_the_minima_u½Å": {"HSE06": 1.48, "DD-r²SCAN": 1.43, "HISS": 1.42, "r²SCAN": 1.34}, "longest_move_of_an_atom_Å": {"HSE06": 0.26, "DD-r²SCAN": 0.24, "HISS": 0.23, "r²SCAN": 0.23}, "part_of_each_relaxation_energy_from_ions_beyond_the_cell_eV": 0.21, "states": [{"charge": -1, "net_spin_μB": 1, "structure_in_HSE06": "One N lies between the sites, with 1 N at 1.50 Å and 2 Si at 1.73 to 1.77 Å. A 4-fold site of Si is empty, 2.75 Å from the N. A 3-fold site of N is empty, 1.05 Å from the N. The two empty sites are 1.73 Å apart. Of the host's other atoms, these have drawn together: Si–N from 3.11 to 1.78 Å. Of the host's other atoms, these have drawn apart: Si–N from 1.73 to 2.59 Å.", "relaxation_is_a_rough_one_from_an_extended_curve_in": "r²SCAN", "relaxation_energy_eV": {"HSE06": 0.75, "DD-r²SCAN": 0.95, "HISS": 1.0, "r²SCAN": 0.48}, "phonon_energy_meV": {"HSE06": 54, "DD-r²SCAN": 58, "HISS": 60, "r²SCAN": 48}, "Huang_Rhys_factor": {"HSE06": 12.0, "DD-r²SCAN": 14.0, "HISS": 15.0, "r²SCAN": 7.2}}, {"charge": -2, "net_spin_μB": 0, "structure_in_HSE06": "One N lies between the sites, with 1 N at 1.50 Å and 2 Si at 1.72 to 1.77 Å. A 4-fold site of Si is empty, 2.74 Å from the N. A 3-fold site of N is empty, 1.04 Å from the N. The two empty sites are 1.73 Å apart. Of the host's other atoms, these have drawn together: Si–N from 3.11 to 1.78 Å. Of the host's other atoms, these have drawn apart: Si–N from 1.73 to 2.60 Å.", "relaxation_energy_eV": {"HSE06": 1.02, "DD-r²SCAN": 1.08, "HISS": 1.11, "r²SCAN": 0.87}, "phonon_energy_meV": {"HSE06": 55, "DD-r²SCAN": 59, "HISS": 61, "r²SCAN": 55}, "Huang_Rhys_factor": {"HSE06": 16.0, "DD-r²SCAN": 16.0, "HISS": 16.0, "r²SCAN": 14.0}}], "electron_capture": {"reaction": "v_Si(-1) + e⁻ → v_Si(-2)", "centre": "repulsive", "energy_released_eV": {"HSE06": 4.09, "DD-r²SCAN": 4.64, "HISS": 4.39, "r²SCAN": 3.86}, "barrier_rests_on_an_extended_curve_in": "r²SCAN", "barrier_on_the_curves_eV": {"DD-r²SCAN": "over 2.5"}, "Marcus's_barrier_eV": {"HSE06": "over 2.5", "DD-r²SCAN": "over 2.5", "HISS": "over 2.5", "r²SCAN": "over 2.5"}, "emitted_light_eV": {"HSE06": 3.07, "DD-r²SCAN": 3.57, "HISS": 3.29, "r²SCAN": 2.99}, "its_width_at_0_K_eV": {"HSE06": 0.64, "DD-r²SCAN": 0.67, "HISS": 0.68, "r²SCAN": 0.62}, "absorbed_light_that_frees_the_carrier_eV": {"HSE06": 4.83, "DD-r²SCAN": 5.59, "HISS": 5.4}, "doubts_on_the_cross_section": "In HSE06 the capture releases over three times its relaxation energy, where one vibration gives far too little, and other routes usually take over. The coupling along the line is very weak, as it is where symmetry forbids it, so other vibrations, or a band just past the edge, may carry the capture.", "direct_multiphonon_cross_section_at_300_K_cm²": {"HSE06": "under 1e-24", "DD-r²SCAN": "under 1e-24", "HISS": "under 1e-24", "r²SCAN": "under 1e-24"}, "in_HSE06": {"coupling_eV_per_u½Å": 0.0036, "coupling_taken_at": "v_Si(-1)", "Sommerfeld_factor_at_300_K": 0.0019}}, "hole_capture": {"reaction": "v_Si(-2) + h⁺ → v_Si(-1)", "centre": "attractive", "energy_released_eV": {"HSE06": 1.68, "DD-r²SCAN": 2.31, "HISS": 2.23, "r²SCAN": 1.13}, "barrier_rests_on_an_extended_curve_in": "HSE06, DD-r²SCAN, HISS and r²SCAN", "barrier_on_the_curves_eV": {"HSE06": "0.2 to 0.3, by where the extension begins", "r²SCAN": "0.1 to 0.3, by where the extension begins"}, "Marcus's_barrier_eV": {"HSE06": 0.18, "DD-r²SCAN": 0.42, "HISS": 0.33, "r²SCAN": 0.08}, "emitted_light_eV": {"HSE06": 0.93, "DD-r²SCAN": 1.36, "HISS": 1.23}, "its_width_at_0_K_eV": {"DD-r²SCAN": 0.55, "HISS": 0.58}, "absorbed_light_that_frees_the_carrier_eV": {"HSE06": 2.7, "DD-r²SCAN": 3.38, "HISS": 3.34, "r²SCAN": 2.0}, "doubts_on_the_cross_section": "An attractive centre often captures much faster through its hydrogen-like states.", "direct_multiphonon_cross_section_at_300_K_cm²": {"DD-r²SCAN": 2.5e-16, "HISS": 2.1e-15}, "its_range_among_the_hybrids_in_decades": 0.9, "in_HSE06": {"coupling_eV_per_u½Å": 0.13, "coupling_taken_at": "v_Si(-1)", "Sommerfeld_factor_at_300_K": 41.0}}, "agreement_between_methods": {"the_level_lies": {"in the gap's lower half": "HSE06, DD-r²SCAN, HISS and r²SCAN"}, "the_lower_barrier_on_the_curves_is": {"the hole's": "DD-r²SCAN and HISS"}, "the_electron's_capture_is": {"inverted": "HSE06, DD-r²SCAN, HISS and r²SCAN"}, "the_hole's_capture_is": {"inverted": "HSE06, DD-r²SCAN, HISS and r²SCAN"}, "range_of_λ_among_the_hybrids_as_percent_of_its_mean": 18}, "atoms_in_HSE06": {"orbital_that_takes_the_carrier": "By Löwdin's projections at x = 0.5 and one k-point, which can make like atoms differ, it has 67% on N5 (mostly p), 8% on N9 (mostly p) and 5% on N4 (mostly p), and 3% on the half of the atoms that is furthest from the defect.", "bonds_and_near_distances_that_change_most_Å_from_-1_to_-2": ["N1–N5 4.011 → 3.818", "N5–Si3 1.686 → 1.615", "N5–Si4 1.692 → 1.626", "N5–N4 3.179 → 3.133", "Si4–N8 1.725 → 1.761", "Si3–N7 1.734 → 1.770", "Si4–N6 1.720 → 1.756", "Si3–N10 1.741 → 1.775", "N5–N3 3.098 → 3.124"], "columns": "atom | place at x = 0, in Å from the defect's middle | move to x = 1, in Å | moments at x = 0 and 1, in μB | Bader charges likewise", "nearest_atoms": ["N1 | 0.88 -0.91 0.00 | 0.00 0.00 0.00 | 0.00 0.00 | -1.55 -1.55", "N2 | 1.67 -2.17 0.00 | 0.00 0.00 0.00 | 0.00 0.00 | -1.61 -1.61", "Si1 | -0.79 -1.35 -0.01 | -0.01 0.02 0.01 | 0.00 0.00 | 3.16 3.16", "Si2 | 1.95 0.50 0.00 | -0.01 0.01 0.00 | 0.00 0.00 | 3.17 3.17", "N3 | -2.30 -0.41 0.01 | -0.01 0.00 -0.01 | 0.00 0.00 | -2.35 -2.35", "N4 | -1.08 1.99 -1.53 | 0.02 0.00 -0.03 | 0.02 0.00 | -2.30 -2.31", "N5 | -1.31 2.03 1.64 | 0.24 -0.05 -0.07 | 0.69 0.00 | -1.70 -2.31", "Si3 | -1.14 0.97 2.94 | 0.02 0.05 -0.07 | 0.06 0.00 | 3.19 3.18", "Si4 | -1.33 3.71 1.43 | 0.00 -0.12 0.03 | 0.04 0.00 | 3.19 3.18", "N6 | -2.16 4.16 -0.02 | 0.00 -0.04 0.02 | 0.00 0.00 | -2.40 -2.40", "N7 | -2.52 -0.08 2.94 | 0.01 0.01 -0.01 | 0.01 0.00 | -2.39 -2.40", "N8 | 0.28 4.33 1.43 | -0.02 0.01 0.01 | 0.00 0.00 | -2.39 -2.40", "N9 | -2.17 4.12 2.91 | 0.01 0.04 0.01 | 0.08 0.00 | -2.34 -2.40", "N10 | -1.17 1.91 4.41 | 0.00 0.00 0.00 | 0.01 0.00 | -2.40 -2.40"]}, "curves_in_HSE06": {"columns": "x | Q in u½Å | the cell's energy in eV above its own minimum, of v_Si(-1) | of v_Si(-2). Brackets mark a point that the curve leaves out, as one charge's electrons are changing their state there or before it, and a dash one that wasn't obtained.", "points": ["-1.83 | -2.70 | 2.586 | 6.276", "-1.33 | -1.97 | 1.393 | 4.370", "-0.88 | -1.29 | 0.602 | 2.860", "-0.44 | -0.65 | 0.150 | 1.693", "0.00 | 0.00 | 0.000 | 0.816", "0.25 | 0.37 | 0.046 | 0.457", "0.50 | 0.74 | 0.177 | 0.202", "0.75 | 1.11 | 0.370 | 0.050", "1.00 | 1.48 | (0.540) | 0.000", "1.42 | 2.09 | (0.794) | 0.135", "1.88 | 2.78 | (1.301) | 0.592", "2.37 | 3.50 | – | 1.393", "2.88 | 4.26 | – | 2.597"]}, "host_crystal": {"primitive_cell_Å": ["0.0000 0.0000 -2.9061", "3.8027 -6.5865 0.0000", "-7.6055 0.0000 0.0000"], "supercell_matrix": [[0, 2, 1], [0, 1, -1], [-4, -1, 0]], "nearest_image_Å": 13.2, "means_over_directions_in_r²SCAN": {"optical_permittivity": 4.02, "static_permittivity": 7.75, "mean_longitudinal_optical_phonon_meV": 130}, "masses_of_one_band_and_valley_in_HSE06": {"electron": {"density_of_states": 0.71, "harmonic_mean": 0.47}, "hole": {"density_of_states": 1.0, "harmonic_mean": 0.96}}}, "notes_on_the_results": {"notes_with_values_in_HSE06_unless_they_name_another_method": ["In HSE06 the carrier changes its orbital on the defect between the minima. The curves keep to one orbital, so barriers beyond that change are less sure."]}, "run_times": ["HSE06 relaxation and search for lower electronic states in our DFT code, 3 runs (167 atoms): 16 to 21 s each on one H100.", "HSE06 in our DFT code: both charges' relaxations, the points of both curves, and the searches for lower electronic states (167 atoms): 148 s on one H100.", "HSE06 relaxation of the perfect supercell, and band edges in the primitive cell, in our DFT code (168 atoms): 27 s on one H200.", "HSE06 electron–phonon couplings with the band edges in our DFT code (167 atoms): 125 s on one H100.", "DD-r²SCAN in our DFT code: both charges' relaxations, the points of both curves, and the searches for lower electronic states (167 atoms): 229 s on one H100.", "DD-r²SCAN relaxation of the perfect supercell, and band edges in the primitive cell, in our DFT code (168 atoms): 17 s on one H200.", "HISS in our DFT code: both charges' relaxations, the points of both curves, and the searches for lower electronic states (167 atoms): 231 s on one H100.", "HISS relaxation of the perfect supercell, and band edges in the primitive cell, in our DFT code (168 atoms): 37 s on one H200.", "r²SCAN in our DFT code: both charges' relaxations, the points of both curves, and the searches for lower electronic states (167 atoms): 296 s on 32 vCPUs (AMD EPYC).", "r²SCAN relaxation of the perfect supercell, and band edges in the primitive cell, in our DFT code (168 atoms): 12 s on 32 vCPUs (AMD EPYC)."]}